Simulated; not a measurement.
{"material": "amorphous Ga₀.₇Al₀.₃O₀.₉₁N₀.₃₉ on 4H-SiC", "family": "amorphous insulators on GaN and silicon carbide", "design": {"channel": "4H-SiC", "host": "Ga", "guest": "Al", "share": 0.3, "nitrogen": 0.3}, "what": "one periodic stack of amorphous Ga₀.₇Al₀.₃O₀.₉₁N₀.₃₉ and 4H-SiC(0001), with two interfaces", "formula": "Al16Ga38C120H24N24O57Si120", "method": "Quenched from the melt with the learned potential PET-MAD, and partly relaxed in r²SCAN with the channel's inner planes held. The barriers use this stack's line-up, HSE06 edges for the channel, and dielectric-dependent PBE0 edges for the vibrating glass. The channel is two mirrored halves, whose backs are capped with hydrogen and face each other across a gap.", "check_against_measurements": {"summary": "Barriers for holes were compared with 18 photoemission values from three groups, mostly of simple oxides on GaN. A change of insulator within one group's values was 0.63 eV off, against 1.03 eV for predicting no change, but among the metal oxides alone it was hardly better than predicting no change. Barriers for electrons failed the same check (1.6 eV off, no better than no change), and oxynitrides, the interface's own dipole and the other properties are unchecked.", "properties": {"barrier for holes": {"bar": "missed, with an error in a change of 0.63 eV, where 0.5 was allowed and predicting no change gives 1.03", "least_change_taken_as_resolved": "0.65 eV"}}, "failed": {"barrier for electrons": "an error in a change of 1.63 eV, against a bar of 0.50 and 1.60 for predicting no change"}}, "known_limit": "Against 12 measured cases on GaN and SiC, ten of this method's conduction edges were within about 0.8 eV, as often high as low. MgO's was about 3 eV too low, and that of an oxide of Al and Ti 1.5 eV too high. So a change in the barrier for electrons between insulators was no better than predicting none.", "caveats": ["By our own rule, a cell is partly crystallised if its cations' strongest Bragg peak is over half a perfect crystal's. Glassy ones have 0.15 to 0.4 of it, and some lie between.", "The hybrid's gaps of these glasses can miss those of real films by about 2 eV either way. Silica's is 9.9 eV against a measured 8.9 (Afanas'ev and Stesmans, 2000), and MgO's barriers on GaN are 2.3 eV for holes and 0.1 for electrons, against a measured 1.2 and 2.8 (Supardan and colleagues, 2019)."], "quench_ps": 13.8, "partly_crystallised": false, "strongest_bragg_peak_of_the_cations": 0.325, "barriers_ev": {"electrons": -0.504, "holes": 1.398}, "r2scan_gap_at_one_k_point_ev": 2.395, "largest_force_left_ev_angstrom": 0.095, "structure_from_learned_potential": {"lattice_angstrom": [[9.228, 5.328, 0.0], [-9.228, 5.328, 0.0], [0.0, 0.0, 46.416]], "sites_fractional": [["Si", 0.0077, 0.5072, 0.5891], ["Si", 0.1773, 0.8404, 0.5899], ["Si", 0.9992, 0.9988, 0.5911], ["Si", 0.1677, 0.3353, 0.5911], ["Si", 0.3381, 0.6693, 0.5896], ["Si", 0.337, 0.1711, 0.5936], ["Si", 0.5016, 0.5019, 0.5923], ["Si", 0.6679, 0.8342, 0.5905], ["Si", 0.5048, 0.0088, 0.5913], ["Si", 0.6689, 0.3361, 0.5891], ["Si", 0.8353, 0.6688, 0.5888], ["Si", 0.8353, 0.1658, 0.5905], ["C", 0.1732, 0.6723, 0.5759], ["C", 0.3395, 0.0084, 0.5771], ["C", 0.1684, 0.1676, 0.5785], ["C", 0.336, 0.5007, 0.5774], ["C", 0.5034, 0.8391, 0.5775], ["C", 0.5007, 0.3361, 0.5777], ["C", 0.6663, 0.6665, 0.577], ["C", 0.8348, 0.9996, 0.5768], ["C", 0.6711, 0.1701, 0.5766], ["C", 0.8367, 0.5026, 0.5767], ["C", 0.0044, 0.8353, 0.5769], ["C", 0.0021, 0.3352, 0.5769], ["Si", 0.1679, 0.6678, 0.5358], ["Si", 0.3345, 0.0021, 0.5365], ["Si", 0.1672, 0.1666, 0.537], ["Si", 0.3338, 0.4996, 0.5365], ["Si", 0.5006, 0.8348, 0.5365], ["Si", 0.4991, 0.3334, 0.5367], ["Si", 0.6659, 0.6662, 0.5362], ["Si", 0.8337, 0.9999, 0.5362], ["Si", 0.6672, 0.1669, 0.5361], ["Si", 0.8338, 0.5002, 0.5359], ["Si", 0.0009, 0.8341, 0.5362], ["Si", 0.0003, 0.3333, 0.5363], ["C", 0.1667, 0.5, 0.5227], ["C", 0.3333, 0.8333, 0.5227], ["C", 0.1667, 1.0, 0.5227], ["C", 0.3333, 0.3333, 0.5227], ["C", 0.5, 0.6667, 0.5227], ["C", 0.5, 0.1667, 0.5227], ["C", 0.6667, 0.5, 0.5227], ["C", 0.8333, 0.8333, 0.5227], ["C", 0.6667, 1.0, 0.5227], ["C", 0.8333, 0.3333, 0.5227], ["C", 0.0, 0.6667, 0.5227], ["C", 0.0, 0.1667, 0.5227], ["Si", 0.1667, 0.5, 0.4819], ["Si", 0.3333, 0.8333, 0.4819], ["Si", 0.1667, 1.0, 0.4819], ["Si", 0.3333, 0.3333, 0.4819], ["Si", 0.5, 0.6667, 0.4819], ["Si", 0.5, 0.1667, 0.4819], ["Si", 0.6667, 0.5, 0.4819], ["Si", 0.8333, 0.8333, 0.4819], ["Si", 0.6667, 1.0, 0.4819], ["Si", 0.8333, 0.3333, 0.4819], ["Si", 0.0, 0.6667, 0.4819], ["Si", 0.0, 0.1667, 0.4819], ["C", 0.1667, 0.6667, 0.4683], ["C", 0.3333, 0.0, 0.4683], ["C", 0.1667, 0.1667, 0.4683], ["C", 0.3333, 0.5, 0.4683], ["C", 0.5, 0.8333, 0.4683], ["C", 0.5, 0.3333, 0.4683], ["C", 0.6667, 0.6667, 0.4683], ["C", 0.8333, 0.0, 0.4683], ["C", 0.6667, 0.1667, 0.4683], ["C", 0.8333, 0.5, 0.4683], ["C", 0.0, 0.8333, 0.4683], ["C", 0.0, 0.3333, 0.4683], ["Si", 0.1667, 0.6667, 0.4277], ["Si", 0.3333, 0.0, 0.4277], ["Si", 0.1667, 0.1667, 0.4277], ["Si", 0.3333, 0.5, 0.4277], ["Si", 0.5, 0.8333, 0.4277], ["Si", 0.5, 0.3333, 0.4277], ["Si", 0.6667, 0.6667, 0.4277], ["Si", 0.8333, 0.0, 0.4277], ["Si", 0.6667, 0.1667, 0.4277], ["Si", 0.8333, 0.5, 0.4277], ["Si", 0.0, 0.8333, 0.4277], ["Si", 0.0, 0.3333, 0.4277], ["C", 1.0, 0.5, 0.4142], ["C", 0.1667, 0.8333, 0.4142], ["C", 0.0, 0.0, 0.4142], ["C", 0.1667, 0.3333, 0.4142], ["C", 0.3333, 0.6667, 0.4142], ["C", 0.3333, 0.1667, 0.4142], ["C", 0.5, 0.5, 0.4142], ["C", 0.6667, 0.8333, 0.4142], ["C", 0.5, 1.0, 0.4142], ["C", 0.6667, 0.3333, 0.4142], ["C", 0.8333, 0.6667, 0.4142], ["C", 0.8333, 0.1667, 0.4142], ["Si", 1.0, 0.5, 0.3734], ["Si", 0.1667, 0.8333, 0.3734], ["Si", 0.0, 0.0, 0.3734], ["Si", 0.1667, 0.3333, 0.3734], ["Si", 0.3333, 0.6667, 0.3734], ["Si", 0.3333, 0.1667, 0.3734], ["Si", 0.5, 0.5, 0.3734], ["Si", 0.6667, 0.8333, 0.3734], ["Si", 0.5, 1.0, 0.3734], ["Si", 0.6667, 0.3333, 0.3734], ["Si", 0.8333, 0.6667, 0.3734], ["Si", 0.8333, 0.1667, 0.3734], ["C", 0.1667, 0.6667, 0.3598], ["C", 0.3333, 0.0, 0.3598], ["C", 0.1667, 0.1667, 0.3598], ["C", 0.3333, 0.5, 0.3598], ["C", 0.5, 0.8333, 0.3598], ["C", 0.5, 0.3333, 0.3598], ["C", 0.6667, 0.6667, 0.3598], ["C", 0.8333, 0.0, 0.3598], ["C", 0.6667, 0.1667, 0.3598], ["C", 0.8333, 0.5, 0.3598], ["C", 0.0, 0.8333, 0.3598], ["C", 0.0, 0.3333, 0.3598], ["H", 0.1667, 0.6667, 0.3368], ["H", 0.3333, 0.0, 0.3368], ["H", 0.1667, 0.1667, 0.3368], ["H", 0.3333, 0.5, 0.3368], ["H", 0.5, 0.8333, 0.3368], ["H", 0.5, 0.3333, 0.3368], ["H", 0.6667, 0.6667, 0.3368], ["H", 0.8333, 0.0, 0.3368], ["H", 0.6667, 0.1667, 0.3368], ["H", 0.8333, 0.5, 0.3368], ["H", 0.0, 0.8333, 0.3368], ["H", 0.0, 0.3333, 0.3368], ["Si", 0.9979, 0.5009, 0.0], ["Si", 0.1658, 0.8372, 0.0016], ["Si", 0.9949, 0.0002, 0.9988], ["Si", 0.1642, 0.3353, 0.9989], ["Si", 0.3316, 0.6686, 0.0026], ["Si", 0.3238, 0.1687, 0.9993], ["Si", 0.4988, 0.5023, 0.0021], ["Si", 0.6649, 0.8346, 0.001], ["Si", 0.4954, 0.004, 0.999], ["Si", 0.661, 0.3317, 0.9972], ["Si", 0.8318, 0.6688, 0.9985], ["Si", 0.8337, 0.1731, 0.0006], ["C", 0.1652, 0.6695, 0.0142], ["C", 0.3308, 0.0045, 0.0138], ["C", 0.1597, 0.167, 0.0132], ["C", 0.3315, 0.5015, 0.0141], ["C", 0.4991, 0.8373, 0.0132], ["C", 0.4961, 0.3335, 0.0128], ["C", 0.6661, 0.6687, 0.0141], ["C", 0.8305, 0.0016, 0.0132], ["C", 0.6629, 0.168, 0.013], ["C", 0.8289, 0.4999, 0.012], ["C", 0.9978, 0.8346, 0.0132], ["C", 0.0015, 0.3376, 0.0141], ["Si", 0.1661, 0.6669, 0.0547], ["Si", 0.3332, 0.0014, 0.0543], ["Si", 0.1651, 0.1664, 0.0539], ["Si", 0.3326, 0.4997, 0.0547], ["Si", 0.5004, 0.8347, 0.0543], ["Si", 0.4997, 0.3329, 0.0539], ["Si", 0.667, 0.667, 0.0545], ["Si", 0.8331, 0.0003, 0.0541], ["Si", 0.6658, 0.1672, 0.0537], ["Si", 0.832, 0.4995, 0.0534], ["Si", 0.9996, 0.8336, 0.054], ["Si", 0.0005, 0.3341, 0.0543], ["C", 0.1667, 0.5, 0.0677], ["C", 0.3333, 0.8333, 0.0677], ["C", 0.1667, 1.0, 0.0677], ["C", 0.3333, 0.3333, 0.0677], ["C", 0.5, 0.6667, 0.0677], ["C", 0.5, 0.1667, 0.0677], ["C", 0.6667, 0.5, 0.0677], ["C", 0.8333, 0.8333, 0.0677], ["C", 0.6667, 1.0, 0.0677], ["C", 0.8333, 0.3333, 0.0677], ["C", 0.0, 0.6667, 0.0677], ["C", 0.0, 0.1667, 0.0677], ["Si", 0.1667, 0.5, 0.1085], ["Si", 0.3333, 0.8333, 0.1085], ["Si", 0.1667, 1.0, 0.1085], ["Si", 0.3333, 0.3333, 0.1085], ["Si", 0.5, 0.6667, 0.1085], ["Si", 0.5, 0.1667, 0.1085], ["Si", 0.6667, 0.5, 0.1085], ["Si", 0.8333, 0.8333, 0.1085], ["Si", 0.6667, 1.0, 0.1085], ["Si", 0.8333, 0.3333, 0.1085], ["Si", 0.0, 0.6667, 0.1085], ["Si", 0.0, 0.1667, 0.1085], ["C", 0.1667, 0.6667, 0.1221], ["C", 0.3333, 0.0, 0.1221], ["C", 0.1667, 0.1667, 0.1221], ["C", 0.3333, 0.5, 0.1221], ["C", 0.5, 0.8333, 0.1221], ["C", 0.5, 0.3333, 0.1221], ["C", 0.6667, 0.6667, 0.1221], ["C", 0.8333, 0.0, 0.1221], ["C", 0.6667, 0.1667, 0.1221], ["C", 0.8333, 0.5, 0.1221], ["C", 0.0, 0.8333, 0.1221], ["C", 0.0, 0.3333, 0.1221], ["Si", 0.1667, 0.6667, 0.1627], ["Si", 0.3333, 0.0, 0.1627], ["Si", 0.1667, 0.1667, 0.1627], ["Si", 0.3333, 0.5, 0.1627], ["Si", 0.5, 0.8333, 0.1627], ["Si", 0.5, 0.3333, 0.1627], ["Si", 0.6667, 0.6667, 0.1627], ["Si", 0.8333, 0.0, 0.1627], ["Si", 0.6667, 0.1667, 0.1627], ["Si", 0.8333, 0.5, 0.1627], ["Si", 0.0, 0.8333, 0.1627], ["Si", 0.0, 0.3333, 0.1627], ["C", 1.0, 0.5, 0.1762], ["C", 0.1667, 0.8333, 0.1762], ["C", 0.0, 0.0, 0.1762], ["C", 0.1667, 0.3333, 0.1762], ["C", 0.3333, 0.6667, 0.1762], ["C", 0.3333, 0.1667, 0.1762], ["C", 0.5, 0.5, 0.1762], ["C", 0.6667, 0.8333, 0.1762], ["C", 0.5, 1.0, 0.1762], ["C", 0.6667, 0.3333, 0.1762], ["C", 0.8333, 0.6667, 0.1762], ["C", 0.8333, 0.1667, 0.1762], ["Si", 1.0, 0.5, 0.217], ["Si", 0.1667, 0.8333, 0.217], ["Si", 0.0, 0.0, 0.217], ["Si", 0.1667, 0.3333, 0.217], ["Si", 0.3333, 0.6667, 0.217], ["Si", 0.3333, 0.1667, 0.217], ["Si", 0.5, 0.5, 0.217], ["Si", 0.6667, 0.8333, 0.217], ["Si", 0.5, 1.0, 0.217], ["Si", 0.6667, 0.3333, 0.217], ["Si", 0.8333, 0.6667, 0.217], ["Si", 0.8333, 0.1667, 0.217], ["C", 0.1667, 0.6667, 0.2306], ["C", 0.3333, 0.0, 0.2306], ["C", 0.1667, 0.1667, 0.2306], ["C", 0.3333, 0.5, 0.2306], ["C", 0.5, 0.8333, 0.2306], ["C", 0.5, 0.3333, 0.2306], ["C", 0.6667, 0.6667, 0.2306], ["C", 0.8333, 0.0, 0.2306], ["C", 0.6667, 0.1667, 0.2306], ["C", 0.8333, 0.5, 0.2306], ["C", 0.0, 0.8333, 0.2306], ["C", 0.0, 0.3333, 0.2306], ["H", 0.1667, 0.6667, 0.2536], ["H", 0.3333, 0.0, 0.2536], ["H", 0.1667, 0.1667, 0.2536], ["H", 0.3333, 0.5, 0.2536], ["H", 0.5, 0.8333, 0.2536], ["H", 0.5, 0.3333, 0.2536], ["H", 0.6667, 0.6667, 0.2536], ["H", 0.8333, 0.0, 0.2536], ["H", 0.6667, 0.1667, 0.2536], ["H", 0.8333, 0.5, 0.2536], ["H", 0.0, 0.8333, 0.2536], ["H", 0.0, 0.3333, 0.2536], ["O", 0.3427, 0.4139, 0.6886], ["N", 0.3754, 0.3306, 0.913], ["Ga", 0.0581, 0.2346, 0.745], ["Ga", 0.8549, 0.5116, 0.6825], ["Ga", 0.9904, 0.5146, 0.8997], ["Ga", 0.0134, 0.8273, 0.6412], ["Ga", 0.3799, 0.9352, 0.7536], ["N", 0.7852, 0.0077, 0.8], ["Ga", 0.0893, 0.8027, 0.702], ["O", 0.2225, 0.6594, 0.8235], ["Ga", 0.1057, 0.9806, 0.8473], ["Ga", 0.4318, 0.4984, 0.8865], ["O", 0.4856, 0.6723, 0.9106], ["O", 0.6867, 0.7917, 0.7384], ["N", 0.8586, 0.3417, 0.6701], ["N", 0.8978, 0.8576, 0.8485], ["O", 0.0273, 0.4987, 0.8604], ["N", 0.7214, 0.0099, 0.6863], ["O", 0.4593, 0.8864, 0.8841], ["Ga", 0.5485, 0.5076, 0.8227], ["Al", 0.1844, 0.2337, 0.9359], ["O", 0.7083, 0.0425, 0.9235], ["Ga", 0.1261, 0.072, 0.7066], ["O", 0.6775, 0.494, 0.6711], ["Al", 0.4955, 0.7054, 0.7433], ["O", 0.6673, 0.6715, 0.8007], ["O", 0.0195, 0.6949, 0.6682], ["Ga", 0.3163, 0.8723, 0.8211], ["O", 0.3335, 0.6695, 0.9662], ["O", 0.5359, 0.1927, 0.6731], ["O", 0.8464, 0.1954, 0.9666], ["O", 0.183, 0.8413, 0.9653], ["Ga", 0.3292, 0.4926, 0.6486], ["Ga", 0.4856, 0.6575, 0.9488], ["O", 0.2787, 0.9512, 0.7866], ["O", 0.4972, 0.5049, 0.9658], ["O", 0.8303, 0.6885, 0.9638], ["O", 0.7797, 0.2723, 0.8155], ["N", 0.9438, 0.539, 0.7737], ["O", 0.3033, 0.0139, 0.9108], ["O", 0.7592, 0.2765, 0.7246], ["O", 0.5108, 0.0366, 0.6266], ["N", 0.8462, 0.3192, 0.9063], ["N", 0.964, 0.8546, 0.7766], ["Ga", 0.8075, 0.4543, 0.8013], ["Al", 0.3697, 0.1822, 0.8892], ["N", 0.1926, 0.8511, 0.6268], ["Ga", 0.6231, 0.8756, 0.9004], ["Al", 0.5307, 0.3428, 0.6496], ["O", 0.3622, 0.3952, 0.8129], ["O", 0.8348, 0.5613, 0.8901], ["Al", 0.5065, 0.9027, 0.6936], ["O", 0.7813, 0.805, 0.6733], ["Ga", 0.0007, 0.3537, 0.6437], ["Ga", 0.1552, 0.1625, 0.6455], ["Ga", 0.58, 0.057, 0.8634], ["O", 0.4712, 0.8226, 0.7687], ["Al", 0.2241, 0.2746, 0.8346], ["Ga", 0.775, 0.6957, 0.8775], ["O", 0.9718, 0.289, 0.7723], ["Ga", 0.6907, 0.1957, 0.6469], ["O", 0.6704, 0.8264, 0.6257], ["Al", 0.1668, 0.4859, 0.842], ["O", 0.2355, 0.1588, 0.8636], ["O", 0.9768, 0.9871, 0.9635], ["O", 0.0279, 0.5202, 0.624], ["N", 0.6451, 0.3209, 0.9599], ["Ga", 0.8559, 0.7563, 0.8112], ["Ga", 0.7984, 0.9578, 0.8393], ["Ga", 0.2517, 0.5116, 0.7067], ["Ga", 0.2153, 0.7043, 0.648], ["N", 0.1595, 0.6757, 0.9103], ["O", 0.4284, 0.729, 0.7102], ["Al", 0.8298, 0.8355, 0.9466], ["N", 0.5443, 0.2089, 0.8749], ["O", 0.8803, 0.6087, 0.8276], ["Ga", 0.8094, 0.9821, 0.6492], ["Al", 0.3505, 0.0152, 0.6518], ["N", 0.3415, 0.1785, 0.6325], ["Al", 0.8713, 0.1522, 0.9021], ["O", 0.5159, 0.3114, 0.729], ["O", 0.4744, 0.0027, 0.9638], ["O", 0.6602, 0.8154, 0.9645], ["N", 0.5147, 0.0063, 0.8246], ["N", 0.0549, 0.3719, 0.7194], ["Ga", 0.935, 0.4172, 0.7442], ["Ga", 0.0594, 0.6626, 0.8413], ["Ga", 0.1578, 0.0329, 0.7774], ["O", 0.1769, 0.3392, 0.9642], ["Ga", 0.7133, 0.3634, 0.8857], ["O", 0.4818, 0.0149, 0.7196], ["N", 0.1626, 0.3349, 0.6292], ["Al", 0.8048, 0.8984, 0.7075], ["N", 0.8336, 0.1602, 0.6278], ["N", 0.1873, 0.8584, 0.8525], ["N", 0.2004, 0.1728, 0.7434], ["O", 0.8886, 0.0529, 0.7356], ["O", 0.0385, 0.1765, 0.9122], ["O", 0.209, 0.9917, 0.6813], ["Ga", 0.4871, 0.3363, 0.946], ["Al", 0.5853, 0.1917, 0.8061], ["Ga", 0.8616, 0.2153, 0.6997], ["O", 0.2689, 0.4378, 0.8636], ["O", 0.1841, 0.8232, 0.7373], ["O", 0.013, 0.5172, 0.9653], ["O", 0.5693, 0.1022, 0.773], ["N", 0.7487, 0.0318, 0.87], ["O", 0.8376, 0.6764, 0.6245], ["Al", 0.3235, 0.0092, 0.9488], ["O", 0.3402, 0.6615, 0.6247], ["Al", 0.5961, 0.9689, 0.7912], ["O", 0.6072, 0.3673, 0.8074], ["Ga", 0.9902, 0.71, 0.7552], ["Ga", 0.3795, 0.3564, 0.7281], ["Al", 0.9087, 0.2206, 0.8055], ["Ga", 0.6795, 0.6514, 0.6492], ["Ga", 0.8264, 0.9161, 0.7662], ["O", 0.9729, 0.8844, 0.714], ["O", 0.3717, 0.515, 0.7427], ["O", 0.6601, 0.3332, 0.6246], ["N", 0.5929, 0.5675, 0.8623], ["Ga", 0.7325, 0.2232, 0.9415], ["O", 0.0532, 0.1461, 0.6798], ["O", 0.0654, 0.301, 0.8281], ["Ga", 0.1677, 0.6679, 0.9488], ["N", 0.3097, 0.1657, 0.9616], ["O", 0.2038, 0.548, 0.6696], ["O", 0.3661, 0.8687, 0.6692], ["Al", 0.5758, 0.2068, 0.7137], ["O", 0.9374, 0.6029, 0.7181], ["O", 0.779, 0.8134, 0.9098], ["N", 0.9913, 0.9892, 0.6293], ["N", 0.5028, 0.501, 0.6313], ["Ga", 0.2704, 0.8436, 0.8898], ["O", 0.1401, 0.0985, 0.8137]]}, "structure_after_r2scan": {"lattice_angstrom": [[9.228, 5.328, 0.0], [-9.228, 5.328, 0.0], [0.0, 0.0, 46.416]], "sites_fractional": [["Si", 0.0064, 0.5043, 0.5891], ["Si", 0.176, 0.8369, 0.59], ["Si", 0.9984, 0.996, 0.5911], ["Si", 0.1666, 0.3327, 0.5909], ["Si", 0.3369, 0.6665, 0.5895], ["Si", 0.3362, 0.1679, 0.5935], ["Si", 0.5013, 0.4998, 0.5921], ["Si", 0.6672, 0.832, 0.5905], ["Si", 0.5036, 0.0059, 0.591], ["Si", 0.668, 0.3338, 0.5891], ["Si", 0.8349, 0.6666, 0.5889], ["Si", 0.834, 0.1632, 0.5904], ["C", 0.172, 0.6696, 0.5759], ["C", 0.3379, 0.0052, 0.577], ["C", 0.1679, 0.1654, 0.5784], ["C", 0.3353, 0.4983, 0.5773], ["C", 0.5024, 0.8365, 0.5776], ["C", 0.5001, 0.3338, 0.5778], ["C", 0.6662, 0.6649, 0.577], ["C", 0.8342, 0.9977, 0.5767], ["C", 0.6701, 0.1681, 0.5765], ["C", 0.8358, 0.5004, 0.5767], ["C", 0.0038, 0.8331, 0.5769], ["C", 0.001, 0.3328, 0.5769], ["Si", 0.1678, 0.6674, 0.5358], ["Si", 0.3343, 0.0015, 0.5365], ["Si", 0.1671, 0.1661, 0.537], ["Si", 0.3337, 0.4992, 0.5364], ["Si", 0.5004, 0.8344, 0.5365], ["Si", 0.499, 0.333, 0.5367], ["Si", 0.6658, 0.6658, 0.5363], ["Si", 0.8336, 0.9995, 0.5362], ["Si", 0.6672, 0.1666, 0.5361], ["Si", 0.8337, 0.4999, 0.5359], ["Si", 0.0009, 0.8336, 0.5362], ["Si", 0.0001, 0.3329, 0.5362], ["C", 0.1667, 0.5, 0.5227], ["C", 0.3333, 0.8333, 0.5227], ["C", 0.1667, 1.0, 0.5227], ["C", 0.3333, 0.3333, 0.5227], ["C", 0.5, 0.6667, 0.5227], ["C", 0.5, 0.1667, 0.5227], ["C", 0.6667, 0.5, 0.5227], ["C", 0.8333, 0.8333, 0.5227], ["C", 0.6667, 1.0, 0.5227], ["C", 0.8333, 0.3333, 0.5227], ["C", 0.0, 0.6667, 0.5227], ["C", 0.0, 0.1667, 0.5227], ["Si", 0.1667, 0.5, 0.4819], ["Si", 0.3333, 0.8333, 0.4819], ["Si", 0.1667, 1.0, 0.4819], ["Si", 0.3333, 0.3333, 0.4819], ["Si", 0.5, 0.6667, 0.4819], ["Si", 0.5, 0.1667, 0.4819], ["Si", 0.6667, 0.5, 0.4819], ["Si", 0.8333, 0.8333, 0.4819], ["Si", 0.6667, 1.0, 0.4819], ["Si", 0.8333, 0.3333, 0.4819], ["Si", 0.0, 0.6667, 0.4819], ["Si", 0.0, 0.1667, 0.4819], ["C", 0.1667, 0.6667, 0.4683], ["C", 0.3333, 0.0, 0.4683], ["C", 0.1667, 0.1667, 0.4683], ["C", 0.3333, 0.5, 0.4683], ["C", 0.5, 0.8333, 0.4683], ["C", 0.5, 0.3333, 0.4683], ["C", 0.6667, 0.6667, 0.4683], ["C", 0.8333, 0.0, 0.4683], ["C", 0.6667, 0.1667, 0.4683], ["C", 0.8333, 0.5, 0.4683], ["C", 0.0, 0.8333, 0.4683], ["C", 0.0, 0.3333, 0.4683], ["Si", 0.1667, 0.6667, 0.4277], ["Si", 0.3333, 0.0, 0.4277], ["Si", 0.1667, 0.1667, 0.4277], ["Si", 0.3333, 0.5, 0.4277], ["Si", 0.5, 0.8333, 0.4277], ["Si", 0.5, 0.3333, 0.4277], ["Si", 0.6667, 0.6667, 0.4277], ["Si", 0.8333, 0.0, 0.4277], ["Si", 0.6667, 0.1667, 0.4277], ["Si", 0.8333, 0.5, 0.4277], ["Si", 0.0, 0.8333, 0.4277], ["Si", 0.0, 0.3333, 0.4277], ["C", 1.0, 0.5, 0.4142], ["C", 0.1667, 0.8333, 0.4142], ["C", 0.0, 0.0, 0.4142], ["C", 0.1667, 0.3333, 0.4142], ["C", 0.3333, 0.6667, 0.4142], ["C", 0.3333, 0.1667, 0.4142], ["C", 0.5, 0.5, 0.4142], ["C", 0.6667, 0.8333, 0.4142], ["C", 0.5, 1.0, 0.4142], ["C", 0.6667, 0.3333, 0.4142], ["C", 0.8333, 0.6667, 0.4142], ["C", 0.8333, 0.1667, 0.4142], ["Si", 1.0, 0.5, 0.3734], ["Si", 0.1667, 0.8333, 0.3734], ["Si", 0.0, 0.0, 0.3734], ["Si", 0.1667, 0.3333, 0.3734], ["Si", 0.3333, 0.6667, 0.3734], ["Si", 0.3333, 0.1667, 0.3734], ["Si", 0.5, 0.5, 0.3734], ["Si", 0.6667, 0.8333, 0.3734], ["Si", 0.5, 1.0, 0.3734], ["Si", 0.6667, 0.3333, 0.3734], ["Si", 0.8333, 0.6667, 0.3734], ["Si", 0.8333, 0.1667, 0.3734], ["C", 0.1667, 0.6667, 0.3598], ["C", 0.3333, 0.0, 0.3598], ["C", 0.1667, 0.1667, 0.3598], ["C", 0.3333, 0.5, 0.3598], ["C", 0.5, 0.8333, 0.3598], ["C", 0.5, 0.3333, 0.3598], ["C", 0.6667, 0.6667, 0.3598], ["C", 0.8333, 0.0, 0.3598], ["C", 0.6667, 0.1667, 0.3598], ["C", 0.8333, 0.5, 0.3598], ["C", 0.0, 0.8333, 0.3598], ["C", 0.0, 0.3333, 0.3598], ["H", 0.1667, 0.6667, 0.3368], ["H", 0.3333, 0.0, 0.3368], ["H", 0.1667, 0.1667, 0.3368], ["H", 0.3333, 0.5, 0.3368], ["H", 0.5, 0.8333, 0.3368], ["H", 0.5, 0.3333, 0.3368], ["H", 0.6667, 0.6667, 0.3368], ["H", 0.8333, 0.0, 0.3368], ["H", 0.6667, 0.1667, 0.3368], ["H", 0.8333, 0.5, 0.3368], ["H", 0.0, 0.8333, 0.3368], ["H", 0.0, 0.3333, 0.3368], ["Si", 0.9971, 0.498, 0.0], ["Si", 0.1651, 0.8341, 0.0016], ["Si", 0.9939, 0.997, 0.9989], ["Si", 0.1638, 0.3324, 0.9987], ["Si", 0.3314, 0.6659, 0.0024], ["Si", 0.3229, 0.1653, 0.9993], ["Si", 0.4985, 0.4993, 0.002], ["Si", 0.6642, 0.8316, 0.001], ["Si", 0.4956, 0.0011, 0.9991], ["Si", 0.6616, 0.3292, 0.9972], ["Si", 0.8314, 0.6661, 0.9987], ["Si", 0.8334, 0.17, 0.0005], ["C", 0.1649, 0.6668, 0.014], ["C", 0.3304, 0.0018, 0.0137], ["C", 0.1593, 0.1644, 0.0131], ["C", 0.3313, 0.4992, 0.0139], ["C", 0.4986, 0.8347, 0.0131], ["C", 0.4959, 0.3308, 0.0126], ["C", 0.6654, 0.6659, 0.0141], ["C", 0.8298, 0.9989, 0.0131], ["C", 0.6631, 0.1656, 0.013], ["C", 0.8288, 0.4976, 0.012], ["C", 0.9979, 0.8324, 0.0132], ["C", 0.0009, 0.335, 0.0139], ["Si", 0.1661, 0.6664, 0.0546], ["Si", 0.333, 0.0009, 0.0542], ["Si", 0.1648, 0.1658, 0.0538], ["Si", 0.3325, 0.4993, 0.0545], ["Si", 0.5004, 0.8343, 0.0543], ["Si", 0.4996, 0.3324, 0.0538], ["Si", 0.6669, 0.6665, 0.0545], ["Si", 0.8329, 0.9998, 0.054], ["Si", 0.6658, 0.1667, 0.0537], ["Si", 0.8319, 0.499, 0.0534], ["Si", 0.9996, 0.8332, 0.054], ["Si", 0.0006, 0.3337, 0.0541], ["C", 0.1667, 0.5, 0.0677], ["C", 0.3333, 0.8333, 0.0677], ["C", 0.1667, 1.0, 0.0677], ["C", 0.3333, 0.3333, 0.0677], ["C", 0.5, 0.6667, 0.0677], ["C", 0.5, 0.1667, 0.0677], ["C", 0.6667, 0.5, 0.0677], ["C", 0.8333, 0.8333, 0.0677], ["C", 0.6667, 1.0, 0.0677], ["C", 0.8333, 0.3333, 0.0677], ["C", 0.0, 0.6667, 0.0677], ["C", 0.0, 0.1667, 0.0677], ["Si", 0.1667, 0.5, 0.1085], ["Si", 0.3333, 0.8333, 0.1085], ["Si", 0.1667, 1.0, 0.1085], ["Si", 0.3333, 0.3333, 0.1085], ["Si", 0.5, 0.6667, 0.1085], ["Si", 0.5, 0.1667, 0.1085], ["Si", 0.6667, 0.5, 0.1085], ["Si", 0.8333, 0.8333, 0.1085], ["Si", 0.6667, 1.0, 0.1085], ["Si", 0.8333, 0.3333, 0.1085], ["Si", 0.0, 0.6667, 0.1085], ["Si", 0.0, 0.1667, 0.1085], ["C", 0.1667, 0.6667, 0.1221], ["C", 0.3333, 0.0, 0.1221], ["C", 0.1667, 0.1667, 0.1221], ["C", 0.3333, 0.5, 0.1221], ["C", 0.5, 0.8333, 0.1221], ["C", 0.5, 0.3333, 0.1221], ["C", 0.6667, 0.6667, 0.1221], ["C", 0.8333, 0.0, 0.1221], ["C", 0.6667, 0.1667, 0.1221], ["C", 0.8333, 0.5, 0.1221], ["C", 0.0, 0.8333, 0.1221], ["C", 0.0, 0.3333, 0.1221], ["Si", 0.1667, 0.6667, 0.1627], ["Si", 0.3333, 0.0, 0.1627], ["Si", 0.1667, 0.1667, 0.1627], ["Si", 0.3333, 0.5, 0.1627], ["Si", 0.5, 0.8333, 0.1627], ["Si", 0.5, 0.3333, 0.1627], ["Si", 0.6667, 0.6667, 0.1627], ["Si", 0.8333, 0.0, 0.1627], ["Si", 0.6667, 0.1667, 0.1627], ["Si", 0.8333, 0.5, 0.1627], ["Si", 0.0, 0.8333, 0.1627], ["Si", 0.0, 0.3333, 0.1627], ["C", 1.0, 0.5, 0.1762], ["C", 0.1667, 0.8333, 0.1762], ["C", 0.0, 0.0, 0.1762], ["C", 0.1667, 0.3333, 0.1762], ["C", 0.3333, 0.6667, 0.1762], ["C", 0.3333, 0.1667, 0.1762], ["C", 0.5, 0.5, 0.1762], ["C", 0.6667, 0.8333, 0.1762], ["C", 0.5, 1.0, 0.1762], ["C", 0.6667, 0.3333, 0.1762], ["C", 0.8333, 0.6667, 0.1762], ["C", 0.8333, 0.1667, 0.1762], ["Si", 1.0, 0.5, 0.217], ["Si", 0.1667, 0.8333, 0.217], ["Si", 0.0, 0.0, 0.217], ["Si", 0.1667, 0.3333, 0.217], ["Si", 0.3333, 0.6667, 0.217], ["Si", 0.3333, 0.1667, 0.217], ["Si", 0.5, 0.5, 0.217], ["Si", 0.6667, 0.8333, 0.217], ["Si", 0.5, 1.0, 0.217], ["Si", 0.6667, 0.3333, 0.217], ["Si", 0.8333, 0.6667, 0.217], ["Si", 0.8333, 0.1667, 0.217], ["C", 0.1667, 0.6667, 0.2306], ["C", 0.3333, 0.0, 0.2306], ["C", 0.1667, 0.1667, 0.2306], ["C", 0.3333, 0.5, 0.2306], ["C", 0.5, 0.8333, 0.2306], ["C", 0.5, 0.3333, 0.2306], ["C", 0.6667, 0.6667, 0.2306], ["C", 0.8333, 0.0, 0.2306], ["C", 0.6667, 0.1667, 0.2306], ["C", 0.8333, 0.5, 0.2306], ["C", 0.0, 0.8333, 0.2306], ["C", 0.0, 0.3333, 0.2306], ["H", 0.1667, 0.6667, 0.2536], ["H", 0.3333, 0.0, 0.2536], ["H", 0.1667, 0.1667, 0.2536], ["H", 0.3333, 0.5, 0.2536], ["H", 0.5, 0.8333, 0.2536], ["H", 0.5, 0.3333, 0.2536], ["H", 0.6667, 0.6667, 0.2536], ["H", 0.8333, 0.0, 0.2536], ["H", 0.6667, 0.1667, 0.2536], ["H", 0.8333, 0.5, 0.2536], ["H", 0.0, 0.8333, 0.2536], ["H", 0.0, 0.3333, 0.2536], ["O", 0.3405, 0.4025, 0.6886], ["N", 0.3765, 0.3224, 0.9127], ["Ga", 0.0556, 0.2193, 0.7448], ["Ga", 0.8533, 0.5046, 0.6825], ["Ga", 0.9913, 0.504, 0.9003], ["Ga", 0.013, 0.8233, 0.6418], ["Ga", 0.3808, 0.9233, 0.7536], ["N", 0.7855, 0.9927, 0.8001], ["Ga", 0.0893, 0.7917, 0.7021], ["O", 0.2228, 0.6475, 0.8236], ["Ga", 0.1059, 0.9688, 0.8473], ["Ga", 0.4335, 0.489, 0.8865], ["O", 0.4856, 0.6628, 0.9106], ["O", 0.6864, 0.7772, 0.7382], ["N", 0.8565, 0.3351, 0.6702], ["N", 0.8979, 0.8447, 0.8485], ["O", 0.0303, 0.4864, 0.861], ["N", 0.7223, 0.0003, 0.6862], ["O", 0.4604, 0.8768, 0.8842], ["Ga", 0.5514, 0.4934, 0.8228], ["Al", 0.1845, 0.2263, 0.9363], ["O", 0.7068, 0.0334, 0.9236], ["Ga", 0.1272, 0.0613, 0.7065], ["O", 0.6757, 0.4863, 0.6712], ["Al", 0.4951, 0.6931, 0.7428], ["O", 0.67, 0.6581, 0.801], ["O", 0.0187, 0.6863, 0.668], ["Ga", 0.3173, 0.8607, 0.8211], ["O", 0.3334, 0.6663, 0.9659], ["O", 0.5344, 0.1844, 0.673], ["O", 0.8461, 0.1899, 0.9665], ["O", 0.1826, 0.8373, 0.9651], ["Ga", 0.3275, 0.4871, 0.6482], ["Ga", 0.4847, 0.6519, 0.949], ["O", 0.2781, 0.9381, 0.7867], ["O", 0.497, 0.5, 0.9656], ["O", 0.8297, 0.6836, 0.964], ["O", 0.7815, 0.2577, 0.8154], ["N", 0.9435, 0.5246, 0.7733], ["O", 0.3049, 0.0062, 0.9108], ["O", 0.7569, 0.2627, 0.7249], ["O", 0.5092, 0.0334, 0.6261], ["N", 0.8455, 0.3094, 0.9065], ["N", 0.9647, 0.8406, 0.7767], ["Ga", 0.8121, 0.441, 0.8018], ["Al", 0.3716, 0.1739, 0.8892], ["N", 0.191, 0.8464, 0.627], ["Ga", 0.6235, 0.8663, 0.9006], ["Al", 0.528, 0.3364, 0.6496], ["O", 0.3661, 0.3783, 0.8126], ["O", 0.8373, 0.5526, 0.8899], ["Al", 0.5069, 0.8937, 0.6934], ["O", 0.7857, 0.7977, 0.673], ["Ga", 0.999, 0.3493, 0.6437], ["Ga", 0.155, 0.1583, 0.6455], ["Ga", 0.5815, 0.0475, 0.8635], ["O", 0.4718, 0.8101, 0.7684], ["Al", 0.2262, 0.2627, 0.8345], ["Ga", 0.776, 0.686, 0.8779], ["O", 0.9713, 0.2741, 0.7723], ["Ga", 0.6895, 0.1917, 0.6466], ["O", 0.6701, 0.8236, 0.6257], ["Al", 0.1677, 0.4737, 0.8419], ["O", 0.2367, 0.1474, 0.8634], ["O", 0.9757, 0.982, 0.9636], ["O", 0.0263, 0.515, 0.624], ["N", 0.6438, 0.3146, 0.9597], ["Ga", 0.8584, 0.7427, 0.8114], ["Ga", 0.7974, 0.9437, 0.8396], ["Ga", 0.248, 0.4978, 0.7066], ["Ga", 0.214, 0.6989, 0.648], ["N", 0.1597, 0.6674, 0.9105], ["O", 0.4302, 0.7198, 0.7097], ["Al", 0.8286, 0.8297, 0.9469], ["N", 0.5456, 0.2006, 0.8743], ["O", 0.8864, 0.5974, 0.8274], ["Ga", 0.8101, 0.977, 0.6489], ["Al", 0.3513, 0.0091, 0.6516], ["N", 0.3399, 0.1732, 0.6326], ["Al", 0.8709, 0.1427, 0.9025], ["O", 0.5148, 0.3011, 0.729], ["O", 0.4747, 0.9992, 0.9639], ["O", 0.6589, 0.8102, 0.9644], ["N", 0.5161, 0.9937, 0.8246], ["N", 0.052, 0.3568, 0.7192], ["Ga", 0.9329, 0.4005, 0.7445], ["Ga", 0.0624, 0.6516, 0.8426], ["Ga", 0.1574, 0.0199, 0.7773], ["O", 0.1775, 0.3353, 0.9639], ["Ga", 0.7144, 0.3546, 0.8857], ["O", 0.4807, 0.0047, 0.7194], ["N", 0.161, 0.3299, 0.6291], ["Al", 0.8049, 0.8871, 0.7074], ["N", 0.8323, 0.1561, 0.6277], ["N", 0.1892, 0.8481, 0.8526], ["N", 0.1998, 0.1603, 0.7434], ["O", 0.8869, 0.0376, 0.7359], ["O", 0.0387, 0.1673, 0.9124], ["O", 0.2089, 0.9803, 0.6814], ["Ga", 0.486, 0.3308, 0.9463], ["Al", 0.5865, 0.1792, 0.8062], ["Ga", 0.8587, 0.2053, 0.6991], ["O", 0.2733, 0.4276, 0.8627], ["O", 0.1852, 0.8098, 0.7372], ["O", 0.0113, 0.5126, 0.9652], ["O", 0.5689, 0.0891, 0.7731], ["N", 0.7495, 0.021, 0.87], ["O", 0.8374, 0.673, 0.6245], ["Al", 0.3239, 0.0045, 0.949], ["O", 0.3371, 0.6557, 0.6247], ["Al", 0.5968, 0.9561, 0.7911], ["O", 0.6122, 0.3562, 0.8078], ["Ga", 0.9902, 0.6964, 0.7552], ["Ga", 0.3774, 0.3448, 0.7283], ["Al", 0.9095, 0.2054, 0.8056], ["Ga", 0.6793, 0.6436, 0.6493], ["Ga", 0.8261, 0.9001, 0.7662], ["O", 0.9741, 0.8744, 0.714], ["O", 0.3699, 0.5039, 0.7425], ["O", 0.6582, 0.3291, 0.6246], ["N", 0.5945, 0.5576, 0.8622], ["Ga", 0.7307, 0.2154, 0.9418], ["O", 0.0568, 0.1397, 0.6802], ["O", 0.0675, 0.2887, 0.8279], ["Ga", 0.1662, 0.6636, 0.9492], ["N", 0.3083, 0.1605, 0.9615], ["O", 0.2022, 0.5408, 0.6698], ["O", 0.3683, 0.8622, 0.6687], ["Al", 0.5745, 0.1966, 0.7136], ["O", 0.9373, 0.5943, 0.718], ["O", 0.7787, 0.8044, 0.9099], ["N", 0.9916, 0.9852, 0.6293], ["N", 0.5018, 0.4962, 0.6312], ["Ga", 0.2722, 0.8352, 0.8901], ["O", 0.1399, 0.0851, 0.8136]]}, "definitions": "The barrier for holes is the channel's valence edge less the insulator's, and that for electrons is the insulator's conduction edge less the channel's. By our own rule, the glass's valence edge passes over one filled level for every 20 anions, which in oxides usually puts it 0.2 to 0.7 eV under the highest, and with nitrogen can put it further. Its conduction edge passes over up to as many empty levels that are spread over fewer than ten atoms.", "run_times": ["r²SCAN and HSE06 on the channel's crystal (8 atoms): 8 s on 16 vCPUs (Intel Xeon).", "melt, quench and vibrations of the glass with PET-MAD, 6 runs (129 atoms): 3,050 to 4,004 s each on 4 vCPUs (AMD EPYC).", "r²SCAN relaxation of the glass in the DFT code, 6 runs (129 atoms): 147 to 541 s each on 16 vCPUs (AMD EPYC, Intel Xeon).", "levels of the glass in the DFT code, once with HSE06 and twice with dielectric-dependent PBE0, 6 runs (129 atoms): 323 to 1,130 s each on 16 vCPUs (AMD EPYC, Intel Xeon).", "melt and quench of the insulator on the channel with PET-MAD, 10 runs (303 atoms): 1,289 to 2,778 s each on 16 vCPUs (AMD EPYC).", "r²SCAN relaxation of the stack in the DFT code, 10 runs (399 atoms): 209 to 586 s each on 16 vCPUs (Intel Xeon)."]}